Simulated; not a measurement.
{"formula": "Nb2MoRu", "space_group": "P4/mmm", "property": "optical response and colour of a metal", "method": {"name": "r²SCAN", "program": "dft", "known_error": "In our tests on 21 metals, its reflectance near 633 nm missed the measured one by 4 percentage points in the median, but by 19 to 28 in copper, TiN and AuAl₂, and in an earlier test by 38 in VN."}, "notes": ["The spectrum is that of independent particles, without local fields or spin–orbit coupling. The free electrons' damping isn't calculated, but taken as 0.1 eV. The transitions between bands are smeared by 0.1 eV, and their lifetimes, which would smooth peaks and dips, are left out.", "A reflectance is a flat surface's at normal incidence, and the colour is that of its mirror reflection in daylight. They and ε are means over polarisations. The film is free-standing and has that mean ε, and the sunlight is AM1.5G. The sphere is far smaller than the wavelength, and a value for a range is a mean over photon energy.", "The lowest plasmon is taken as the first energy at which ε₁ rises through zero with an ε₂ under 2, or under 5 if that zero is sharp. The strongest peak of energy loss can lie far higher. Over 8 eV ε₁ often grazes zero, so the plasmon can be many eV wide, and another zero could have counted. Its energy hasn't been tested against measurement."], "values": {"unscreened_plasma_energy_of_free_electrons_eV": 5.36, "least_unscreened_plasma_energy_over_polarisations_eV": 5.22, "polarisation_of_plasmon_and_onset": "none, as they are those of the mean ε", "lowest_plasmon_eV": 10.81, "interband_onset_eV": null, "reflectance_percent": {"450 nm": 60, "550 nm": 65, "633 nm": 68, "650 nm": 69}, "permittivity_at_633_nm": {"ε1": -7.6, "ε2": 43}, "interband_ε2": {"0.5 eV": 57, "0.75 eV": 44, "1 eV": 32, "1.25 eV": 33, "1.5 eV": 61, "2 eV": 40, "3 eV": 23, "5 eV": 19}, "plasmonic_quality_−ε1/ε2_at_633_nm": 0.18, "colour_CIELAB": {"L*": 84, "a*": 0, "b*": 4, "C*": 4}, "sunlight_absorbed_by_an_opaque_piece_percent": 35, "daylight_through_a_10_nm_film_percent": 11, "width_of_hyperbolic_range_eV": 0.0, "absorption_of_a_small_sphere_in_water_um2_per_um3": {"400 to 700 nm": 8.9, "700 to 1350 nm": 2.4}, "mean_interband_ε2_from_800_to_2500_nm": 42}, "structure": {"cell": {"a": 4.51, "c": 3.183}, "sites": [["Nb", "2e", 0, 0.5, 0.5], ["Mo", "1a", 0, 0, 0], ["Ru", "1c", 0.5, 0.5, 0]], "relaxed_in": "r²SCAN", "starting_structure": "a calculated one from the Open Quantum Materials Database"}, "ground_state": {"method": "r²SCAN", "program": "dft", "energy_above_hull_meV_per_atom": 0, "magnetic_order": "none"}, "notes_on_the_results": {"notes": ["The free electrons' plasma energy is 5.36 eV (5.4 across c and 5.2 along c). The mean ε₁ first rises through zero at 0.92 eV, but with an ε₂ of 38 that is too damped to count as a plasmon. The lowest zero that is sharp, or has little loss, is the plasmon at 10.81 eV.", "Up to 8 eV, the mean ε₂ of the transitions between bands has a local peak of 70 at 1.6 eV. It is already over 1 at 0.3 eV, the lowest energy that is looked at, so no onset is given. A clear window, in which it stays under 1 just above the plasmon, is looked for only where the plasmon lies under 5 eV.", "At 633 nm, depending on the polarisation, it reflects 69% across c and 66% along c, a contrast of 3 points.", "The absorption of a small sphere of it in water has no strong, clear peak between 0.5 and 5 eV, but rises to 27 μm² per μm³ by 5 eV. The sphere's plasmon needs ε₁ near −3.5 and a small ε₂.", "From 2.89 eV to 3.33 eV, ε₁ is negative for one polarisation and positive for another, and that is the widest of several such stretches. But to count as hyperbolic it has to be larger in size than ε₂ in both, and no such range is 0.05 eV wide. Within that stretch it comes nearest at 3.04 eV, where ε is 1.7 + 24i across c and −3.3 + 23i along c."]}, "run_times": {"this_property": ["r²SCAN single point with independent-particle optics (4 atoms, 882 k-points, 441-point k-mesh for the optics, 71 bands, k·p interpolation between the k-points): 44 s on 4 vCPUs (AMD EPYC)."]}}